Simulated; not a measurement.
{"formula": "BaMg2P2", "space_group": "P-3m1", "property": "Seebeck coefficient against doping and temperature", "of": {"carriers": "holes"}, "method": {"name": "Boltzmann equation at a constant relaxation time, on HSE06's bands with spin–orbit coupling, as our own script fitted them to its levels and r²SCAN's", "program": "The DFT code and BoltzTraP2 26.3.1"}, "notes": ["BoltzTraP2 interpolated the bands from 319 k-points that symmetry leaves distinct, and misses further points near the edges by about 2 meV.", "Each mass is that of one parabolic band with as many holes and the same conductivity or Seebeck coefficient.", "The values without an axis are for grains of all orientations side by side.", "While one sign of carrier conducts, the coefficient depends on how the relaxation time changes with energy, and not on its length. The second set of values has scattering in proportion to the density of states, which in doped crystals missed measurements by more, nearly always falling short, and sometimes had the wrong sign.", "Doping only moves the Fermi level in the static crystal's bands, which is crude at 10²¹ per cm³. Phonon drag and polarons are left out, and whether the crystal can be so doped or so heated isn't calculated.", "The remaining notes are on the crystal's structure and ground state.", "The gap in r²SCAN+rVV10 is typically 20 to 30% too narrow, by our tests."], "caution": "Some of these results are doubtful; see the notes after them.", "structure": {"cell": {"a": 4.354, "c": 7.581}, "sites": [["Ba", "1a", 0, 0, 0], ["Mg", "2d", "1/3", "2/3", 0.3772], ["P", "2d", "1/3", "2/3", 0.7231]], "relaxed_in": "r²SCAN+rVV10", "starting_structure": "a calculated one from the Materials Project"}, "values": {"net_doping_per_cm3": [1e+18, 1e+19, 1e+20, 1e+21], "seebeck_coefficient_microvolt_per_K": {"300 K": [542, 348, 176, 61], "600 K": [661, 463, 272, 115], "900 K": [726, 528, 333, 160]}, "seebeck_coefficient_with_scattering_by_density_of_states_microvolt_per_K": {"300 K": [438, 250, 107, 29], "600 K": [569, 373, 192, 57], "900 K": [638, 440, 249, 86]}, "seebeck_coefficient_by_axis_microvolt_per_K": {"a": {"300 K": [540, 346, 174, 60], "600 K": [657, 460, 269, 113], "900 K": [724, 526, 331, 158]}, "c": {"300 K": [548, 353, 182, 63], "600 K": [669, 471, 280, 118], "900 K": [733, 535, 340, 163]}}, "conductivity_over_relaxation_time_1e18_per_ohm_m_s": {"300 K": [0.039, 0.39, 3.8, 37], "600 K": [0.038, 0.38, 3.7, 35], "900 K": [0.035, 0.35, 3.5, 33]}, "conductivity_over_relaxation_time_by_axis_1e18_per_ohm_m_s": {"a": {"300 K": [0.043, 0.43, 4.2, 39], "600 K": [0.04, 0.4, 4.0, 37], "900 K": [0.038, 0.38, 3.7, 34]}, "c": {"300 K": [0.031, 0.31, 3.1, 33], "600 K": [0.032, 0.32, 3.2, 32], "900 K": [0.031, 0.31, 3.1, 30]}}, "undoped_seebeck_coefficient_microvolt_per_K": {"900 K": -304}, "undoped_seebeck_coefficient_with_scattering_by_density_of_states_microvolt_per_K": {"900 K": -535}, "undoped_seebeck_coefficient_by_axis_microvolt_per_K": {"a": {"900 K": -443}, "c": {"900 K": 443}}, "undoped_conductivity_over_relaxation_time_1e18_per_ohm_m_s": {"900 K": 0.00025}, "undoped_conductivity_over_relaxation_time_by_axis_1e18_per_ohm_m_s": {"a": {"900 K": 0.00032}, "c": {"900 K": 0.00012}}, "undoped_carriers_of_each_sign_per_cm3": {"900 K": 2600000000000000.0}, "fermi_level_below_the_valence_band_top_eV": {"300 K": [-0.08, -0.02, 0.05, 0.21], "600 K": [-0.24, -0.12, 0.01, 0.2], "900 K": [-0.43, -0.25, -0.07, 0.17]}, "conductivity_mass_in_electron_masses": {"300 K": [0.72, 0.72, 0.74, 0.76], "600 K": [0.75, 0.75, 0.76, 0.8], "900 K": [0.8, 0.8, 0.8, 0.86]}, "seebeck_mass_in_electron_masses": {"300 K": [1.5, 1.5, 1.7, 2.1], "600 K": [1.8, 1.8, 1.9, 2.1], "900 K": [2.0, 2.0, 2.1, 2.2]}, "highest_power_factor_over_relaxation_time_1e10_W_per_m_K2_s": {"300 K": 15, "600 K": 46, "900 K": 83}, "doping_at_that_power_factor_per_cm3": {"300 K": 5e+20, "600 K": 9e+20, "900 K": 1e+21}, "seebeck_coefficient_at_that_power_factor_microvolt_per_K": {"300 K": 91, "600 K": 119, "900 K": 160}, "with_a_coefficient_of_at_least_100_microvolt_per_K": {"highest_power_factor_over_relaxation_time_1e10_W_per_m_K2_s": {"300 K": 15}, "doping_at_that_power_factor_per_cm3": {"300 K": 4e+20}, "seebeck_coefficient_at_that_power_factor_microvolt_per_K": {"300 K": 101}}, "gap_of_these_bands_eV": 1.76}, "ground_state": {"method": "r²SCAN+rVV10", "program": "dft", "energy_above_hull_meV_per_atom": 0, "magnetic_order": "none"}, "notes_on_the_results": {"notes": ["The bands are r²SCAN's, corrected by a fit to HSE06's own levels at 60 k-points. Near the edges the fit misses a point that is left out of it by about 2 meV, on average.", "The bands have a gap of 1.76 eV, against a gap of 1.46 eV in r²SCAN with spin–orbit coupling.", "Within 0.3 eV of their top, the valence bands have maxima at Γ (one valley), at Γ (one valley, 0.02 eV lower) and at Γ (one valley, 0.12 eV lower).", "The undoped values hang on the gap, and the coefficient above all on the assumption that electrons and holes have the same relaxation time. At 900 K they hold only for a perfect crystal, since a real one's defects can outnumber so few carriers. At 900 K the coefficient can be tens of μV/K off, since the sums count no state over 18 kT from the Fermi level. At 300 and 600 K the gap is too wide for the sums to give them.", "The highest power factor is sought among the dopings of 10¹⁷ to 10²¹ per cm³ that give the coefficient the carriers' own sign, and leave the Fermi level within 0.5 eV of the gap. At 900 K it is still rising at one of those limits. At 300 K its coefficient is under 100 μV/K in size, so the carriers' own conduction of heat would leave a poor thermoelectric."], "on_the_method": {"known_error": "In our only tests with gaps over 1 eV in r²SCAN, on three oxides and TiCoSb, whose gaps reach 2.2 eV, it fell short of all 14 measured coefficients, typically by a third."}}, "run_times": {"this_property": ["r²SCAN single point, 2 runs (5 atoms): 5 s (81 k-points) and 7 s (375 k-points) on 4 vCPUs (AMD EPYC).", "r²SCAN single point with band energies, 3 runs (5 atoms, 81 k-points): from 4 s (bands at 12 k-points) to 7 s (bands at 68 k-points) on 4 vCPUs (AMD EPYC), summing to 17 s.", "r²SCAN+SOC single point with band energies, 4 runs (5 atoms, 81 k-points): from 6 s (bands at 4 k-points) to 14 s (bands at 44 k-points) on 4 vCPUs (AMD EPYC), summing to 35 s.", "r²SCAN+SOC single point with band energies, 2 runs (5 atoms, 81 k-points): 12 s (bands at 160 k-points) and 14 s (bands at 162 k-points) on 16 vCPUs (AMD EPYC).", "Gaussian-process model of a hybrid's correction to the bands, 3 runs: 1 to 2 s each on 4 vCPUs (AMD EPYC), summing to 4 s.", "HSE06+SOC single point with band energies, 2 runs (5 atoms, 75 k-points, light settings): 45 s (bands at 20 k-points) and 68 s (bands at 28 k-points) on 16 vCPUs (AMD EPYC).", "BoltzTraP2, band interpolation and Boltzmann transport (5 atoms, 6 bands, 319 irreducible k-points): 4 s on 4 vCPUs (AMD EPYC).", "BoltzTraP2, band interpolation and search for valleys (5 atoms, 6 bands, 319 irreducible k-points): 3 s on 4 vCPUs (AMD EPYC).", "Together these used 42 vCPU-minutes."]}}